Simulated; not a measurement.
{"formula": "Ca2RuGa2", "space_group": "Immm", "property": "orbital make-up of the electronic states", "method": {"name": "r²SCAN, with Löwdin's projections of the states", "program": "our DFT code", "known_error": "In our tests on 61 crystals, our DFT code and VASP agreed within 0.05 eV on a centre and 1 point on a share nine times in ten, but another choice of orbitals often changes a share by 10 to 60% of itself, and typically moves a centre by 0.1 eV, or by 0.3 for an early metal's d and 0.7 for a metal's p."}, "notes": ["Our DFT code projects the states on free atoms' orbitals, made orthogonal by Löwdin's method, and our own script averages over energy, so counts and shares are approximate.", "A shell's centre is the mean energy of the middle 80% of its filled states, over all its element's atoms, and its marks are the means around their 10% and 90% points. Its count includes its share of the bonds, so a formally empty shell has one too.", "Energies are from the Fermi level, and states are counted down to −12 eV, or −17 for Ga 4s and Ga 4p. A shell may have gaps between its marks, so its centre is a mean and needn't be a level. Weight in a distant band can pull a mark far out, and the centre too.", "Densities of states are of both spins, and are converged to about 5%, except beside narrow peaks and in dips. Those at the Fermi level are averaged over about 0.1 eV, so beside a steep edge they take in its tail.", "The rest of the states lies in shells that aren't named, such as most elements' outer s, or in no orbital, as between the atoms. Most metals' empty p shells aren't projected on, so their neighbours' counts and shares take in part of that weight.", "The empty d shell of Ca is projected on for the shares, and not for the counts.", "The d shell of Ca is wide enough to take in part of the neighbours' states, so its weight at the Fermi level can be too high."], "structure": {"cell": {"a": 4.136, "b": 5.752, "c": 9.253}, "sites": [["Ca", "4i", 0, 0, 0.3027], ["Ru", "2b", 0, 0.5, 0.5], ["Ga", "4g", 0, 0.2411, 0]], "relaxed_in": "r²SCAN", "starting_structure": "a calculated one from the Alexandria database"}, "values": {"filled_shells": {"Ru 4d": {"electrons_per_atom": 7.7, "centre_eV": -1.64, "lower_mark_eV": -3.3, "upper_mark_eV": -0.7}, "Ga 4s": {"electrons_per_atom": 1.4, "centre_eV": -6.3, "lower_mark_eV": -8.1, "upper_mark_eV": -2.6}, "Ga 4p": {"electrons_per_atom": 2.5, "centre_eV": -2.19, "lower_mark_eV": -5.2, "upper_mark_eV": -0.4}}, "states_at_the_fermi_level_per_eV_per_atom": 0.52, "mean_states_per_eV_per_atom_in_ranges_from_the_fermi_level": {"−1.5 to 0 eV": 0.88, "−0.3 to 0 eV": 0.56, "0 to 0.3 eV": 0.5, "0 to 1.5 eV": 0.61}, "shares_at_the_fermi_level_percent": {"Ga 4p": 37, "Ru 4d": 28, "Ca 3d": 24, "Ga 4s": 2, "the rest": 10}, "states_at_the_fermi_level_per_eV_per_atom_of_its_element": {"Ca 3d": 0.31, "Ru 4d": 0.72, "Ga 4s": 0.022, "Ga 4p": 0.48}}, "ground_state": {"method": "r²SCAN", "program": "our DFT code", "energy_above_hull_meV_per_atom": 45, "magnetic_order": "none"}, "notes_on_the_results": {"notes": ["Within 1.5 eV of the Fermi level the density of states, per eV and atom and averaged over about 0.1 eV, is highest (2.15) at −1.15 eV. It stays above half of that from −1.38 to −1.02 eV. Within 1.5 eV of the Fermi level it is lowest (0.46) at −0.65 eV."]}, "run_times": {"this_property": ["Our DFT code, r²SCAN single point with density of states, 2 runs (5 atoms, 10×10×10 k-mesh, 17×17×17 k-mesh for the density of states): 22 s each on 16 vCPUs (AMD EPYC).", "Of these, the runs added for the analysis of the shells (methods run: r²SCAN) used 5.9 vCPU-minutes.", "Of these, the runs added for the analysis of the Fermi level (methods run: r²SCAN) used 5.9 vCPU-minutes.", "A calculation may also rest on runs that weren't added for it."]}}